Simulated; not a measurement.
{"formula": "RbUBr6", "space_group": "R-3", "property": "lattice thermal conductivity", "of": {"temperature_K": 300}, "method": {"name": "the phonons' Boltzmann equation with three-phonon, four-phonon and isotope scattering but none by spins, and wave-like tunnelling between branches, on forces from r²SCAN+rVV10", "program": "The DFT code, phono3py 4.13 and FourPhonon 1.3, with our own scripts for the force constants", "known_error": "In our tests near 300 K, some in PBEsol, crystals that were too anharmonic for this method or had imaginary modes came out at 0.3 to 4 times the measured value."}, "notes": ["The crystal is taken as perfectly ordered, and any mixing of its elements on one kind of site, as in a solid solution, would usually lower the conductivity, and greatly if their masses differ widely.", "Wavevectors q are in the reciprocal axes of the conventional cell.", "The vibrations are calculated without spin–orbit coupling, which can shift them with such heavy atoms.", "The remaining notes are on the crystal's structure and ground state.", "A partly filled 5f shell has several states in r²SCAN, and a calculation can end in one that is up to 0.1 eV per atom above the lowest, with another gap and another ranking of the magnetic orders. An order of the 5f electrons can distort a crystal far more here than it really does: in our tests it strained a cubic one by 3.5%.", "The ground state's moments on uranium are the spins alone, without the orbital moments that spin–orbit coupling brings. The real moments on uranium, and their order, may be quite different, or they may vanish.", "r²SCAN puts the filled 5f levels of uranium too high and the empty ones too low, so the real gap may be much wider than r²SCAN's, as it was by 1.5 to 2 eV in our tests of three dioxides.", "With spin–orbit coupling a gap in r²SCAN+rVV10 is usually too narrow, so it needn't be nearer the real one than the gap without.", "r²SCAN+rVV10 can choose the wrong magnetic order, or give one to a crystal that really has none."], "caution": "Some of these results are doubtful; see the notes after them.", "values": {"conductivity_W_per_m_K": null}, "structure": {"cell": {"a": 10.16, "c": 9.24}, "sites": [["Rb", "3a", 0, 0, 0], ["U", "3b", 0, 0, 0.5], ["Br", "18f", 0.0565, 0.2362, 0.6709]], "relaxed_in": "r²SCAN+rVV10", "starting_structure": "a calculated one from the Alexandria database"}, "ground_state": {"method": "r²SCAN+rVV10", "program": "dft", "energy_above_hull_meV_per_atom": 0, "magnetic_order": "antiferromagnetic"}, "notes_on_the_results": {"notes": ["The conductivity isn't settled, since at 300 K the calculated widths of its phonons are on average 9.9% of their frequencies, and we trust this perturbation theory only up to 8%. Without four-phonon scattering, whose calculated rates are unsure once they are so high, the mean width would be 5.6%. The fitted force constants give no imaginary phonon.", "The solution itself came to 0.25 W/(m K), as a mean over directions. That and the figures below may be far off, and count as no values. In our tests, crystals that were too anharmonic mostly came out at 0.4 to 0.9 times their measured conductivities, but CuI at 4 times. The force constants were fitted to the forces in 84 randomly displaced supercells, with Born charges found by perturbation theory with PBEsol+U, on the crystal as relaxed in that, with a U of 4 eV on uranium.", "By direction, the solution came to 0.23 W/(m K) in the plane of a and b, and 0.28 along c.", "The forces are those of the antiferromagnetic state that was calculated, at 0 K. Its spins then have less symmetry than the crystal, so the fit averages the force constants over their domains, and misses the harmonic forces by 0.4%. Heat that the spins carry is left out, and so is their scattering of phonons. That scattering would lower the lattice's part, above all where the spins are disordered. In our test at 300 K, MnF₂, MnO and MnTe, and NiO and Fe₂O₃ with a U, came out at 0.7 to 1.4 times their measured conductivities, but Cr₂O₃ at 3.4 times.", "The heat capacity is 1.17 MJ/(m³ K). In displacements as large as classical thermal motion's, the cubic forces are 21% of the harmonic ones. The strongest bonds set that figure, which says little of a loosely held atom. Over all the modes, most of which carry little heat, the phonons' widths are on average 9.9% of their frequencies, and would be 5.6% without four-phonon scattering. Four-phonon collisions make 30% of the scattering of those that carry the heat.", "Half of the heat is carried by phonons below 23 cm⁻¹, and nine tenths below 211, in a spectrum that reaches 230 and whose widest gap runs from 92 to 166. Half is carried by free paths of over 2.6 nm, in modes that hold 2.1% of the heat capacity. Half is carried by phonons that are faster than 1.1 km/s, and half by those that live longer than 2.4 ps. These medians follow whichever modes still carry the heat, so more scattering can raise them.", "By frequency, in steps of 25 cm⁻¹ from zero, the shares of the heat are 53, 21, 4, 4, 0, 0, 4, 2 and 11%, with 1% above 225. By branch, counted from the lowest at each wavevector, the first 6 carry 19, 23, 25, 2, 2 and 1%, and the other 18 together 28%.", "These are the 8 modes with the largest shares of the heat on this mesh of 1,323 wavevectors, each with its number of equivalent wavevectors, its frequency, speed and lifetime, and their joint share: branch 3 at q = (1/7, 0, 1/9), ×6, 15 cm⁻¹, 2.2 km/s, 9.3 ps, 3.1%; branch 3 at q = (1/7, 0, 0), ×6, 11 cm⁻¹, 2.0 km/s, 7.9 ps, 2.8%; branch 3 at q = (0, 1/7, 1/9), ×6, 14 cm⁻¹, 2.1 km/s, 8.4 ps, 2.5%; branch 2 at q = (1/7, 0, 0), ×6, 7 cm⁻¹, 1.4 km/s, 14 ps, 2.4%; branch 3 at q = (0, 0, 1/9), ×2, 10 cm⁻¹, 2.4 km/s, 19 ps, 2.2%; branch 1 at q = (1/7, 0, 0), ×6, 5 cm⁻¹, 1.1 km/s, 14 ps, 1.5%; branch 3 at q = (1/7, 0, 2/9), ×6, 22 cm⁻¹, 2.1 km/s, 5.2 ps, 1.2%; branch 3 at q = (0, 1/7, 2/9), ×6, 21 cm⁻¹, 2.1 km/s, 5.2 ps, 1.2%. The modes nearest Γ also stand for the longer waves that the mesh misses, so their shares, and those of the lowest frequencies, depend on the mesh. The four-phonon rates are sampled at random, so the lifetime and share of a mode that is scattered mostly that way can be far off.", "It would be 37% higher without four-phonon scattering, the same with one isotope of each element, and the same by relaxation times, which treat every collision as resisting the flow. Tunnelling between modes gives 35% of it, or 0.09 W/(m K), which is left out of the shares of the heat above. Our own correction for the longest sound waves, which phono3py's mesh samples poorly, gives 6% of the conductivity. In grains of 100 nm, whose walls scatter every phonon, it is 0.24 W/(m K), or 96% as much. That includes 0.09 W/(m K) of tunnelling, which was calculated again with the walls' scattering added to the modes' widths. Of the heat in those grains, tunnelling aside, half is carried below 25 cm⁻¹ and nine tenths below 212, and the lowest three branches carry 65%. With tunnelling, the conductivity within such a grain is 0.22 W/(m K) along a, 0.22 along b and 0.26 along c. Tunnelling isn't calculated again for the mean values without four-phonon scattering and with one isotope of each element, but is held at 0.09 W/(m K).", "By the fitted force constants, the lowest optical mode at Γ is 36 cm⁻¹, moving the atoms mostly perpendicular to c, with 86% of its kinetic energy on Rb; and the lowest mode of the waves that double the cell, at q = (1/2, 0, 1/2), is 18 cm⁻¹, moving the atoms mostly perpendicular to c, with 67% of its kinetic energy on Br and 33% on U. Under 40 cm⁻¹ the fit can be off by tens of cm⁻¹, and can hide a weak instability. A mode can be low because its atoms are heavy, so these shares needn't show which atom is held most loosely.", "At 300 K its phonons are strongly damped. Heat then also shifts their frequencies, which is left out, and can change the value by a third or more.", "A separate calculation of its harmonic spectrum, by frozen waves, found no imaginary mode at its own wavevectors.", "The remaining notes are on the crystal's structure and ground state.", "The crystal's relaxation began in space group C2/m with 8 atoms in the primitive cell, and didn't keep that symmetry, though it ended within 0.03 Å of some that it had lacked."]}, "run_times": {"this_property": ["Drawing of randomly displaced supercells: 1 s on 4 vCPUs (AMD EPYC).", "r²SCAN+rVV10 single point, 88 runs (spin-polarised): from 19 s (48 atoms, 4 k-points) to 2.5 min (80 atoms, 8 k-points) on 16 vCPUs, summing to 86 min.", "PBEsol+U single point, 4 runs (16 atoms, spin-polarised): from 22 s (12 k-points, light settings) to 82 s (24 k-points) on 4 vCPUs (Intel Xeon), summing to 3.2 min.", "PBEsol+U search for the lowest filling of the orbitals, 2 runs (16 atoms, 9 k-points, spin-polarised, light settings): 20 to 94 s each on 4 vCPUs (Intel Xeon).", "PBEsol+U relaxation, 3 runs (16 atoms, spin-polarised): from 52 s (24 k-points, 5 steps) to 2.3 min (24 k-points, 7 steps) on 16 vCPUs (Intel Xeon), summing to 4.3 min.", "PBEsol+U single point with band energies, 3 runs (16 atoms, 84 k-points, spin-polarised): from 28 s (bands at 19 k-points) to 81 s (bands at 98 k-points) on 16 vCPUs (Intel Xeon), summing to 3.0 min.", "PBEsol+U DFPT permittivity and Born charges with their ground state (16 atoms, 32 k-points, 64-point k-mesh for the field's response in a reduced basis, spin-polarised): 4.6 min on 16 vCPUs (Intel Xeon).", "phono3py and FourPhonon, phonon Boltzmann transport with three-phonon scattering and randomly sampled four-phonon processes, after a fit of force constants to given forces (8 atoms, 1,323 three-phonon q-points): 3.1 min on 16 vCPUs (Intel Xeon).", "Together these used 27 vCPU-hours."]}}